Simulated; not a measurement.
{"formula": "YCuW2O8", "space_group": "P2/c", "property": "lattice thermal conductivity", "of": {"temperature_K": 300}, "method": {"name": "the phonons' Boltzmann equation with three-phonon, four-phonon and isotope scattering, and wave-like tunnelling between branches, on forces from r²SCAN", "program": "The DFT code, phono3py 4.13 and FourPhonon 1.3, with our own scripts for the force constants", "known_error": "In our test of r²SCAN near 300 K on 7 crystals with such strongly damped phonons, it was typically a factor of 1.4 from the measured value, and mostly too low."}, "notes": ["The conductivity is a mean over directions, for the perfect lattice as it is at 0 K, whether or not that survives to this temperature.", "The force constants were fitted to the forces in 70 randomly displaced supercells, with Born charges found by perturbation theory with r²SCAN.", "The strongest bonds set the cubic forces' share, which says little of a loosely held atom.", "The carriers' medians are weighted by the heat that each mode carries, and that of the free path needn't be the product of the other two. These medians follow whichever modes still carry the heat, so more scattering can raise them.", "The carriers' speed along a direction is only its part that way, and the figures that name no direction are of the mean.", "Branches are counted from the lowest at each wavevector.", "The phonons' mesh has 315 wavevectors, and a listed mode's share of the heat is that of all its equivalent wavevectors together. The modes nearest Γ also stand for the longer waves that the mesh misses, so their shares, and those of the lowest frequencies, depend on the mesh.", "Tunnelling between branches is in the conductivity, and is left out of the shares of the heat and of the medians.", "An element's sites are numbered in the order in which the structure lists them.", "Wavevectors q are in the reciprocal axes of the conventional cell.", "The values leave out spin–orbit coupling.", "The remaining notes are on the crystal's structure and ground state.", "r²SCAN binds monovalent Cu in oxides too weakly against divalent Cu and the metal, by about 0.1 eV for each Cu atom in our test against measurement. So it makes Cu₂O unstable against CuO and Cu, though the real one is stable.", "r²SCAN puts Cu's and Ag's filled d levels too high, so such a compound's gap is typically 0.8 to 1.5 eV too narrow, and can close."], "caution": "Some of these results are doubtful; see the notes after them.", "structure": {"cell": {"a": 4.982, "b": 5.895, "c": 10.889, "beta": 113.73}, "sites": [["Y", "2e", 0, 0.1869, 0.25], ["Cu", "2f", 0.5, 0.7762, 0.25], ["W", "4g", 0.235, 0.323, 0.9833], ["O", "4g", 0.1502, 0.4164, 0.6138], ["O", "4g", 0.2122, 0.1317, 0.1064], ["O", "4g", 0.2734, 0.1358, 0.8612], ["O", "4g", 0.3498, 0.3869, 0.4067]], "relaxed_in": "r²SCAN", "starting_structure": "a measured one from the Crystallography Open Database"}, "values": {"conductivity_W_per_m_K": 1.6, "conductivity_by_axis_W_per_m_K": {"a": 2.2, "b": 1.1, "c": 1.5}, "principal_conductivities_W_per_m_K": [1.1, 1.5, 2.2], "isotopically_pure_conductivity_W_per_m_K": 1.6, "conductivity_in_100_nm_grains_W_per_m_K": 1.4, "conductivity_by_axis_within_one_100_nm_grain_W_per_m_K": {"a": 2.0, "b": 0.96, "c": 1.5}, "frequency_below_which_heat_is_carried_in_100_nm_grains_cm-1": {"50%": 55, "90%": 360}, "percent_of_heat_by_the_lowest_three_branches_in_100_nm_grains": 46, "lattice_thermal_diffusivity_mm2_per_s": 0.61, "isochoric_heat_capacity_MJ_per_m3_K": 2.58, "heat_carriers": {"median_free_path_nm": 4.3, "median_speed_km_per_s": 2.0, "median_lifetime_ps": 2.6, "percent_of_heat_capacity_that_carries_half_the_heat": 1.8}, "heat_carriers_along_the_best_direction": {"median_speed_km_per_s": 1.7, "median_lifetime_ps": 2.8, "percent_of_heat_capacity_that_carries_half_the_heat": 1.1}, "heat_carriers_along_the_worst_direction": {"median_speed_km_per_s": 1.3, "median_lifetime_ps": 3.8, "percent_of_heat_capacity_that_carries_half_the_heat": 0.46}, "frequency_below_which_heat_is_carried_cm-1": {"50%": 51, "90%": 338}, "percent_of_heat_by_frequency_cm-1": {"0 to 100": 69, "100 to 200": 12, "200 to 300": 7, "300 to 400": 4, "400 to 500": 2, "500 to 600": 2, "over 600": 5}, "percent_of_heat_by_branch": {"1": 15, "2": 26, "3": 10, "4": 10, "5": 3, "6": 1, "7 to 72": 36}, "modes_that_carry_the_most_heat": [{"branch": 2, "at": "q = (0, 1/7, 0)", "equivalent_wavevectors": 2, "frequency_cm-1": 23, "speed_km_per_s": 2.7, "lifetime_ps": 27, "percent_of_heat": 3.2}, {"branch": 2, "at": "q = (1/9, 0, 0)", "equivalent_wavevectors": 2, "frequency_cm-1": 23, "speed_km_per_s": 2.9, "lifetime_ps": 26, "percent_of_heat": 3.2}, {"branch": 2, "at": "q = (1/9, 1/7, −1/5)", "equivalent_wavevectors": 4, "frequency_cm-1": 31, "speed_km_per_s": 2.5, "lifetime_ps": 16, "percent_of_heat": 2.6}, {"branch": 4, "at": "q = (1/9, 0, 0)", "equivalent_wavevectors": 2, "frequency_cm-1": 43, "speed_km_per_s": 4.9, "lifetime_ps": 6.7, "percent_of_heat": 2.3}, {"branch": 1, "at": "q = (0, 1/7, 1/5)", "equivalent_wavevectors": 4, "frequency_cm-1": 17, "speed_km_per_s": 3.0, "lifetime_ps": 7.4, "percent_of_heat": 1.7}, {"branch": 2, "at": "q = (1/9, 0, −1/5)", "equivalent_wavevectors": 2, "frequency_cm-1": 18, "speed_km_per_s": 2.6, "lifetime_ps": 16, "percent_of_heat": 1.5}, {"branch": 2, "at": "q = (1/9, 1/7, 0)", "equivalent_wavevectors": 4, "frequency_cm-1": 27, "speed_km_per_s": 2.4, "lifetime_ps": 10, "percent_of_heat": 1.5}, {"branch": 1, "at": "q = (1/9, 0, 0)", "equivalent_wavevectors": 2, "frequency_cm-1": 20, "speed_km_per_s": 2.6, "lifetime_ps": 15, "percent_of_heat": 1.5}], "heat_capacity_weighted_anharmonic_linewidth_percent_of_frequency": 4.6, "cubic_forces_at_classical_thermal_displacements_percent_of_harmonic": 16, "four_phonon_percent_of_heat_carrying_phonons_scattering": 14, "tunnelling_percent_of_conductivity": 29}, "ground_state": {"method": "r²SCAN", "program": "dft", "energy_above_hull_meV_per_atom": 16, "magnetic_order": "none"}, "notes_on_the_results": {"notes": ["The direction of the lowest principal value lies along b.", "The conductivity would be 15% higher without four-phonon scattering, and 1% lower in the relaxation-time approximation.", "Our own correction for the longest sound waves, which phono3py's mesh samples poorly, gives 9% of the conductivity.", "The grains' walls are taken to scatter every phonon. The conductivity in grains includes 0.47 W/(m K) of tunnelling, which was calculated again with the walls' scattering added to the modes' widths. The values by axis within one grain include tunnelling.", "Tunnelling isn't calculated again for the mean values without four-phonon scattering and with one isotope of each element, but is held at 0.46 W/(m K).", "By the fitted force constants, the lowest optical mode at Γ is 32 cm⁻¹, with 52% of its kinetic energy on W and 31% on O (14% on O1 and 12% on O2); and the lowest mode of the waves that double the cell, at q = (0, 1/2, 0), is 26 cm⁻¹, with 51% of its kinetic energy on W, 19% on Cu, 18% on O and 13% on Y. Under 40 cm⁻¹ the fit can be off by tens of cm⁻¹, and can hide a weak instability. A mode can be low because its atoms are heavy, so these shares needn't show which atom is held most loosely.", "At 300 K its phonons are strongly damped. Heat then also shifts their frequencies, which is left out, and can change the value by a third or more.", "A separate calculation of its harmonic spectrum, by frozen waves, found no imaginary mode at its own wavevectors."]}, "run_times": {"this_property": ["Drawing of randomly displaced supercells: 3 s on 4 vCPUs (AMD EPYC).", "r²SCAN single point, 74 runs: from 14 s (72 atoms, 8 k-points) to 73 s (120 atoms, 12 k-points) on 16 vCPUs (AMD EPYC), summing to 39 min.", "r²SCAN DFPT permittivity and Born charges with their ground state (24 atoms, 80 k-points, further k-points of its own for the field's response): 66 s on 16 vCPUs (AMD EPYC).", "phono3py and FourPhonon, phonon Boltzmann transport with three-phonon scattering and randomly sampled four-phonon processes, after a fit of force constants to given forces (24 atoms, 315 three-phonon q-points): 10 min on 16 vCPUs (AMD EPYC).", "Together these used 13 vCPU-hours."]}}